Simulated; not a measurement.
{"formula": "GaAl4Sb5", "space_group": "Imm2", "property": "electric field gradients and quadrupole couplings", "method": {"name": "r²SCAN+rVV10", "program": "dft", "known_error": "In our tests on 74 crystals, 83 quadrupole couplings of various elements lay typically 10% from the measured ones, and within 25% four times in five, though small ones can be far off."}, "notes": ["The gradients are for atoms at rest. Vzz is the tensor's principal value of largest size. A coupling is the size of eQVzz/h, for the isotope's tabulated quadrupole moment Q (Stone, IAEA, INDC(NDS)-0833, 2021). A site's number counts its element's sites in the structure's order.", "Spin–orbit coupling is left out, which can move the gradients at and beside Sb. In our tests it moved some heavy elements' by next to nothing, and Bi's in Bi₂Se₃ by over half.", "The remaining notes are on the crystal's structure and ground state.", "The gap in r²SCAN+rVV10 is typically 20 to 30% too narrow, by our tests.", "With spin–orbit coupling a gap in r²SCAN+rVV10 is usually too narrow, so it needn't be nearer the real one than the gap without."], "caution": "Some of these results are doubtful; see the notes after them.", "structure": {"cell": {"a": 4.35, "b": 21.729, "c": 6.142}, "sites": [["Ga", "2a", 0, 0, 0], ["Al", "4d", 0, 0.1996, 0.0005], ["Al", "4d", 0, 0.4004, 0.0001], ["Sb", "2b", 0, 0.5, 0.7476], ["Sb", "4d", 0, 0.0994, 0.7503], ["Sb", "4d", 0, 0.2999, 0.7506]], "relaxed_in": "r²SCAN+rVV10", "starting_structure": "a calculated one from the Materials Project"}, "values": {"sites": {"Ga": {"Vzz_1e21_V_per_m2": 0.049, "asymmetry": 0.59, "isotope": "69Ga", "quadrupole_coupling_size_MHz": 0.203, "highest_NQR_line_MHz": 0.107}, "Al1": {"Vzz_1e21_V_per_m2": 0.056, "asymmetry": 0.54, "isotope": "27Al", "quadrupole_coupling_size_MHz": 0.197, "highest_NQR_line_MHz": 0.056}, "Al2": {"Vzz_1e21_V_per_m2": 0.069, "asymmetry": 0.52, "isotope": "27Al", "quadrupole_coupling_size_MHz": 0.246, "highest_NQR_line_MHz": 0.071}, "Sb1": {"Vzz_1e21_V_per_m2": 6.65, "asymmetry": 0.99, "isotope": "121Sb", "quadrupole_coupling_size_MHz": 87.2, "highest_NQR_line_MHz": 23.1}, "Sb2": {"Vzz_1e21_V_per_m2": 5.67, "asymmetry": 0.06, "Vzz_axis": "towards a neighbouring Ga", "isotope": "121Sb", "quadrupole_coupling_size_MHz": 74.5, "highest_NQR_line_MHz": 22.3}, "Sb3": {"Vzz_1e21_V_per_m2": 0.25, "asymmetry": 0.29, "Vzz_axis": "at 30° to its shortest bond (to Al)", "isotope": "121Sb", "quadrupole_coupling_size_MHz": 3.23, "highest_NQR_line_MHz": 0.954}}}, "ground_state": {"method": "r²SCAN+rVV10", "program": "dft", "energy_above_hull_meV_per_atom": 1, "magnetic_order": "none"}, "notes_on_the_results": {"notes": ["By Löwdin's projections, Sb1's p orbital along the axis of Vzz holds 1.13 electrons, and the two across it 1.18 each on average; Sb2's p orbital along the axis of Vzz holds 1.15 electrons, and the two across it 1.21 each on average; Sb3's p orbital along the axis of Vzz holds 1.21 electrons, and the two across it 1.21 each on average. These counts move charge from anions to cations, so they compare only between sites with like neighbours, and to about 0.03 electron. In our tests an imbalance of under 0.2 electron followed the gradient poorly.", "Where the asymmetry is near 1, Vzz's sign and axis say little."]}, "run_times": {"this_property": ["r²SCAN+rVV10 single point with electric field gradients (10 atoms, 200 k-points): 33 s on 4 vCPUs (AMD EPYC).", "r²SCAN+rVV10 single point (10 atoms, 200 k-points): 43 s on 4 vCPUs (AMD EPYC).", "Together these used 5.1 vCPU-minutes."]}}